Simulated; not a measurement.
{"material": "amorphous SiO₂/largely crystalline HfO₂ with an oxide layer of 75% Ba and 25% Pb", "family": "dipole layers between amorphous silica and largely crystalline hafnia", "design": {"dopant": "Pb", "codopant": "Ba", "share": 75}, "added_cations_1e14_per_cm2": {"Ba": 5.44, "Pb": 1.81}, "method": "Learned potentials made this structure. NEP89 quenched the two films, and PET-MAD relaxed them, and then, with every mass set to 25 u, melted the middle of the stack at 5000 K, held it at 3200 K for 4.5 ps, cooled it to 1400 K in 9 ps and then to 100 K, and relaxed it. r²SCAN at 500 eV (PAW, Γ point, dipole correction) then relaxed it for up to 12 steps, towards 0.12 eV/Å. Atoms tagged 0 stayed where the potentials put them, and those tagged 2 moved as one body. The undoped stacks' and crystalline oxides' values were calculated beforehand in the DFT code, with the same PAW files. A threshold shift is the vacuum step of a blank, which is the same stack with a layer of HfO₂, less this stack's.", "check_against_measurements": "This method missed its check: for six elements, differences between mean shifts were 0.32 V off, where 0.25 was allowed and predicting no change gives 0.44. That supports a large change's direction, and not its size. The other quantities are unchecked. No measured shift was compared for Ba. No measured shift was compared for Pb.", "limits": "There is no silicon channel, gate metal or fixed charge, and the layer was put at the interface by hand. The potentials have no explicit long-range electrostatics. PET-MAD's energies favour large dipoles more than r²SCAN's do, so it probably exaggerates differences between layers. The slab's free faces can set its gap. The melt's height is fixed by an assumed volume for each oxide, which the added thickness mostly repeats.", "note": "This is one small glass. Its step scatters from glass to glass by 0.6 to 1.2 V, depending on the layer, so only the mean of many is a prediction. A state's shares are as the DFT code divides it among the atoms, and another division would give other shares.", "zero_of_the_shifts": "The blank only adds HfO₂ to HfO₂, which should shift nothing, yet its vacuum step lies 0.26 ± 0.05 V from that of the stack with no layer, for an unknown cause. So the zero of these shifts is unsure by about that much, and those from the blank were mostly more negative than the measured ones.", "threshold_shift_of_all_cells_V": {"mean": -1.368, "standard_error": 0.085, "cells": 128, "mean_from_the_stack_with_no_layer": -1.103}, "r2SCAN": {"vacuum_step_hafnia_less_silica_eV": -0.81, "slab_gap_eV": 3.908, "highest_filled_state_shares": {"O": 0.92, "Si": 0.01, "Hf": 0.02, "Pb": 0.02, "Ba": 0.03}, "lowest_empty_state_shares": {"O": 0.48, "Si": 0.0, "Hf": 0.52, "Pb": 0.0, "Ba": 0.0}, "threshold_shift_V": -0.865, "largest_force_left_eV_per_angstrom": 0.077, "dopants": {"Ba": {"effective_coordination_number": 5.58, "oxygen_bond_angstrom": 2.691, "share_of_its_oxygens_on_Si": 0.48, "share_of_its_oxygens_on_Hf": 0.56}, "Pb": {"effective_coordination_number": 3.11, "oxygen_bond_angstrom": 2.32, "share_of_its_oxygens_on_Si": 0.5, "share_of_its_oxygens_on_Hf": 0.5}}, "Si_O_Si_bridges": 42, "oxygens_on_one_Si": 12, "O_O_bonds": 0}, "structure_from_the_learned_potentials": {"cell_angstrom": [10.5, 10.5, 30.0], "elements": "O O O Si O O O Si Si Si O O O O Si O O O O O O O O O O Si Si O O O Si Si O Si O O Si O O O Si Si Si O Si O O Si O O O O O O O O Si O Si O O Si Si O Si O Si Si O Si O O O Hf O O Hf O O Hf O O O Hf O O Hf Hf Hf O O Hf Hf O O O Hf Hf O O O O O O O Hf O Hf Hf Hf O O O O O O O Hf O O Hf O O Hf O Hf O O O Hf Hf O Hf O O O O O O O O Hf Hf O O Pb O Ba Pb Ba Ba O O O O O O Ba Ba Ba", "tags": "1001110110101101100000101001101011100010000010100111001000101100001101112212211111121222211122112122221221111212122211112211211111112121122221211111111111111111", "positions_angstrom": [[1.429, 0.758, 18.394], [8.244, 7.063, 5.233], [1.873, 1.411, 7.052], [4.968, 6.2, 12.935], [3.381, 6.11, 12.582], [2.426, 6.172, 10.186], [1.326, 9.439, 7.321], [6.269, 4.436, 10.641], [0.177, 3.154, 9.453], [7.905, 9.722, 8.529], [8.382, 0.836, 11.124], [9.821, 8.393, 6.511], [6.488, 10.115, 12.411], [8.526, 8.795, 17.005], [4.308, 3.884, 6.442], [1.516, 0.331, 12.0], [4.734, 3.844, 10.413], [9.495, 9.501, 8.858], [7.973, 9.884, 5.318], [5.726, 4.216, 5.718], [7.394, 2.097, 5.586], [3.8, 10.243, 7.547], [4.87, 9.738, 14.438], [7.485, 3.846, 7.635], [7.17, 5.384, 9.586], [7.238, 3.66, 6.022], [0.405, 1.994, 6.802], [8.683, 2.485, 13.114], [7.384, 3.298, 11.009], [1.698, 5.361, 7.788], [5.163, 9.346, 12.9], [2.68, 9.256, 8.169], [1.871, 3.418, 9.542], [2.44, 9.711, 11.355], [10.145, 2.64, 10.912], [7.784, 0.582, 7.648], [1.443, 4.853, 6.258], [3.001, 4.612, 5.747], [6.002, 5.443, 11.889], [8.394, 4.509, 5.243], [8.338, 4.94, 8.493], [3.43, 1.327, 7.442], [1.965, 6.646, 8.728], [0.536, 7.417, 8.784], [7.71, 9.884, 11.372], [4.382, 4.26, 8.045], [9.658, 4.437, 9.332], [0.031, 8.687, 7.914], [7.431, 8.528, 7.49], [2.442, 9.676, 9.721], [3.976, 9.806, 11.899], [8.75, 8.842, 11.95], [0.649, 3.451, 6.165], [0.347, 5.81, 5.454], [7.073, 9.563, 9.886], [4.195, 2.248, 6.354], [9.213, 5.822, 5.77], [9.158, 5.789, 7.396], [8.632, 2.351, 11.522], [9.852, 1.128, 5.922], [5.281, 5.587, 14.375], [9.437, 2.874, 14.522], [8.248, 0.815, 6.094], [3.086, 7.684, 8.109], [8.273, 8.459, 6.075], [10.147, 2.132, 8.197], [2.059, 6.613, 11.721], [3.598, 3.454, 9.277], [3.798, 1.894, 8.914], [9.481, 7.721, 16.219], [1.918, 8.232, 11.86], [5.449, 7.742, 12.811], [9.231, 1.069, 22.491], [5.307, 9.906, 23.192], [9.31, 3.897, 18.101], [4.033, 2.763, 24.389], [5.506, 6.226, 22.879], [3.304, 9.73, 20.062], [9.546, 7.91, 21.997], [2.242, 4.169, 20.609], [5.86, 2.598, 20.718], [6.461, 7.801, 19.197], [5.803, 9.535, 21.208], [2.927, 7.789, 24.136], [2.868, 4.191, 15.26], [1.139, 4.439, 22.696], [5.4, 2.693, 22.849], [7.86, 1.026, 24.027], [0.469, 6.435, 22.679], [9.968, 7.576, 19.164], [8.336, 2.084, 20.057], [6.902, 0.656, 20.403], [2.686, 4.442, 23.998], [3.488, 9.744, 24.584], [8.998, 3.866, 22.201], [7.207, 7.021, 21.848], [0.068, 2.637, 22.956], [2.139, 0.869, 20.175], [6.106, 8.174, 23.681], [6.955, 6.014, 24.376], [3.893, 4.346, 22.353], [6.421, 4.412, 22.472], [2.263, 1.044, 14.688], [8.821, 9.547, 23.989], [1.232, 8.384, 23.226], [10.236, 5.589, 18.945], [4.811, 2.488, 14.218], [4.116, 0.965, 15.154], [7.642, 3.814, 20.577], [8.082, 7.648, 23.55], [6.121, 0.879, 18.615], [9.229, 2.696, 24.509], [6.6, 6.194, 16.997], [1.556, 2.772, 24.561], [1.657, 6.198, 24.44], [1.211, 0.78, 23.021], [3.384, 2.664, 19.658], [8.28, 7.776, 20.206], [6.556, 4.296, 18.927], [4.869, 6.157, 20.628], [10.318, 9.876, 22.428], [3.96, 7.816, 22.478], [4.001, 7.509, 18.476], [5.154, 2.68, 18.492], [6.244, 0.083, 24.767], [5.29, 5.943, 18.588], [6.422, 3.235, 16.633], [0.627, 10.134, 20.675], [8.329, 9.778, 20.186], [4.584, 8.224, 20.349], [7.885, 4.58, 16.899], [8.596, 5.594, 20.094], [7.993, 4.34, 23.874], [8.986, 7.448, 14.707], [6.524, 0.965, 22.462], [1.049, 5.985, 20.792], [9.517, 1.603, 15.504], [6.754, 2.779, 24.357], [9.385, 6.072, 23.887], [3.91, 0.967, 22.513], [4.112, 6.054, 24.398], [4.758, 4.04, 15.547], [2.786, 1.162, 24.16], [1.129, 2.582, 21.015], [1.514, 4.61, 18.798], [6.347, 8.511, 16.924], [9.607, 6.216, 16.977], [8.62, 6.404, 12.511], [2.146, 2.506, 12.929], [10.349, 9.96, 13.869], [9.262, 0.766, 17.991], [8.681, 4.206, 15.099], [0.436, 3.361, 14.148], [0.746, 5.966, 12.321], [0.486, 8.337, 16.064], [4.296, 4.509, 17.623], [4.1, 1.873, 16.9], [1.109, 5.831, 14.834], [1.641, 8.615, 18.332], [1.514, 2.799, 16.878]]}, "structure_after_r2SCAN": {"cell_angstrom": [10.5, 10.5, 30.0], "elements": "O O O Si O O O Si Si Si O O O O Si O O O O O O O O O O Si Si O O O Si Si O Si O O Si O O O Si Si Si O Si O O Si O O O O O O O O Si O Si O O Si Si O Si O Si Si O Si O O O Hf O O Hf O O Hf O O O Hf O O Hf Hf Hf O O Hf Hf O O O Hf Hf O O O O O O O Hf O Hf Hf Hf O O O O O O O Hf O O Hf O O Hf O Hf O O O Hf Hf O Hf O O O O O O O O Hf Hf O O Pb O Ba Pb Ba Ba O O O O O O Ba Ba Ba", "tags": "1001110110101101100000101001101011100010000010100111001000101100001101112212211111121222211122112122221221111212122211112211211111112121122221211111111111111111", "positions_angstrom": [[1.586, 0.698, 18.4], [8.244, 7.063, 5.233], [1.873, 1.411, 7.052], [5.037, 6.17, 12.943], [3.454, 6.097, 12.566], [2.469, 6.164, 10.168], [1.326, 9.439, 7.321], [6.301, 4.408, 10.655], [0.191, 3.151, 9.454], [7.905, 9.722, 8.529], [8.376, 0.837, 11.048], [9.821, 8.393, 6.511], [6.538, 10.094, 12.423], [8.659, 8.74, 16.902], [4.308, 3.884, 6.442], [1.616, 0.313, 12.021], [4.765, 3.831, 10.406], [9.495, 9.501, 8.858], [7.973, 9.884, 5.318], [5.726, 4.216, 5.718], [7.394, 2.097, 5.586], [3.8, 10.243, 7.547], [4.887, 9.657, 14.418], [7.485, 3.846, 7.635], [7.181, 5.372, 9.592], [7.238, 3.66, 6.022], [0.405, 1.994, 6.802], [8.756, 2.375, 13.114], [7.428, 3.29, 11.029], [1.698, 5.361, 7.788], [5.222, 9.295, 12.885], [2.68, 9.256, 8.169], [1.884, 3.429, 9.532], [2.501, 9.676, 11.356], [10.17, 2.628, 10.904], [7.784, 0.582, 7.648], [1.443, 4.853, 6.258], [3.001, 4.612, 5.747], [6.059, 5.393, 11.913], [8.394, 4.509, 5.243], [8.338, 4.94, 8.493], [3.43, 1.327, 7.442], [1.965, 6.646, 8.728], [0.536, 7.417, 8.784], [7.743, 9.879, 11.362], [4.382, 4.26, 8.045], [9.67, 4.432, 9.314], [0.031, 8.687, 7.914], [7.431, 8.528, 7.49], [2.448, 9.662, 9.722], [4.055, 9.721, 11.85], [8.813, 8.863, 11.926], [0.649, 3.451, 6.165], [0.347, 5.81, 5.454], [7.081, 9.532, 9.886], [4.195, 2.248, 6.354], [9.213, 5.822, 5.77], [9.158, 5.789, 7.396], [8.669, 2.32, 11.52], [9.852, 1.128, 5.922], [5.319, 5.561, 14.39], [9.517, 2.804, 14.513], [8.248, 0.815, 6.094], [3.086, 7.684, 8.109], [8.273, 8.459, 6.075], [10.147, 2.132, 8.197], [2.124, 6.588, 11.712], [3.61, 3.452, 9.285], [3.798, 1.894, 8.914], [9.637, 7.654, 16.169], [1.96, 8.202, 11.862], [5.548, 7.699, 12.798], [9.368, 1.023, 22.486], [5.445, 9.86, 23.186], [9.442, 3.851, 18.08], [4.171, 2.717, 24.384], [5.644, 6.18, 22.874], [3.436, 9.672, 20.079], [9.681, 7.864, 21.988], [2.374, 4.116, 20.607], [6.0, 2.546, 20.705], [6.61, 7.742, 19.177], [5.939, 9.491, 21.195], [3.064, 7.743, 24.13], [2.968, 4.095, 15.232], [1.276, 4.393, 22.691], [5.538, 2.647, 22.844], [7.998, 0.98, 24.022], [0.607, 6.389, 22.674], [10.076, 7.524, 19.116], [8.475, 2.037, 20.051], [7.045, 0.605, 20.403], [2.824, 4.396, 23.993], [3.625, 9.698, 24.579], [9.132, 3.816, 22.195], [7.334, 6.978, 21.842], [0.206, 2.591, 22.951], [2.277, 0.816, 20.182], [6.244, 8.129, 23.676], [7.093, 5.968, 24.371], [4.03, 4.3, 22.348], [6.559, 4.366, 22.467], [2.366, 1.005, 14.725], [8.958, 9.501, 23.984], [1.37, 8.338, 23.221], [10.368, 5.536, 18.916], [4.917, 2.411, 14.228], [4.218, 0.906, 15.176], [7.78, 3.764, 20.569], [8.219, 7.602, 23.545], [6.275, 0.829, 18.608], [9.367, 2.65, 24.503], [6.72, 6.147, 16.97], [1.693, 2.726, 24.556], [1.795, 6.152, 24.435], [1.348, 0.734, 23.015], [3.519, 2.615, 19.669], [8.423, 7.717, 20.209], [6.699, 4.249, 18.912], [5.0, 6.101, 20.614], [10.456, 9.83, 22.422], [4.098, 7.77, 22.472], [4.135, 7.456, 18.474], [5.288, 2.621, 18.489], [6.382, 0.037, 24.762], [5.421, 5.892, 18.577], [6.53, 3.187, 16.619], [0.762, 10.077, 20.672], [8.474, 9.724, 20.182], [4.724, 8.172, 20.338], [8.001, 4.525, 16.89], [8.745, 5.539, 20.09], [8.13, 4.294, 23.869], [9.198, 7.369, 14.64], [6.661, 0.919, 22.457], [1.179, 5.942, 20.785], [9.615, 1.54, 15.503], [6.892, 2.733, 24.352], [9.523, 6.026, 23.881], [4.048, 0.921, 22.508], [4.249, 6.008, 24.393], [4.86, 3.979, 15.543], [2.924, 1.116, 24.154], [1.265, 2.528, 21.02], [1.643, 4.55, 18.793], [6.476, 8.455, 16.904], [9.732, 6.154, 16.932], [8.717, 6.411, 12.428], [2.27, 2.482, 12.979], [10.457, 9.925, 13.89], [9.397, 0.67, 17.999], [8.746, 4.127, 15.08], [0.507, 3.307, 14.13], [0.821, 5.911, 12.292], [0.645, 8.271, 16.056], [4.424, 4.452, 17.614], [4.215, 1.814, 16.916], [1.22, 5.771, 14.801], [1.785, 8.564, 18.338], [1.608, 2.736, 16.888]]}, "run_times": ["melt and quench of 2 cells with the learned potential PET-MAD, 64 runs (160 atoms): 2,989 to 5,808 s each on 4 vCPUs (AMD EPYC, Intel Xeon).", "r²SCAN relaxation, 128 runs (160 atoms): 133 to 1,210 s each on 16 vCPUs (AMD EPYC, Intel Xeon).", "HSE06 single point, 4 runs (160 atoms): 426 to 1,100 s each on 16 vCPUs (AMD EPYC, Intel Xeon)."]}